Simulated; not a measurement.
{"formula": "Sr3Cr2MoO9", "space_group": "P-3m1", "property": "surface energy and band edges", "of": {"face": "(0 0 0 1)", "terminations": ["half a plane of O, with Mo at 1.10 Å beneath it as cut", "half a plane of O, with Sr at 0.17 Å beneath it as cut"]}, "method": {"name": "r²SCAN+U (U = 1 eV on Cr and 2.7 eV on Mo) on a slab", "program": "dft"}, "notes": ["The cut leaves half of one plane on each side, and a face that ends in a whole plane can have very different values.", "The cut breaks 34.3 Sr–O (2.76 to 2.88 Å), 5.7 Cr–O (2.01 Å) and 5.7 Mo–O (1.91 Å) bonds per nm², for the two new faces together.", "The slab's two sides differ, so its energy and stress are their means, and any pair of numbers is in the order of the terminations.", "With a U, the d or f electrons at a face may have several states, and no other was sought.", "The slab is bare and stoichiometric. A learned potential (PET-OMat) chose its cut.", "The remaining notes are on the crystal's structure and ground state.", "In our tests on oxides, the gap in r²SCAN with a U missed measured ones by 0.5 eV on average, and was about as often too wide as too narrow.", "r²SCAN+U can choose the wrong magnetic order, or give one to a crystal that really has none."], "caution": "Some of these results are doubtful; see the notes after them.", "structure": {"cell": {"a": 5.507, "c": 6.773}, "sites": [["Sr", "1a", 0, 0, 0], ["Sr", "2d", "1/3", "2/3", 0.3117], ["Cr", "2d", "1/3", "2/3", 0.8397], ["Mo", "1b", 0, 0, 0.5], ["O", "3e", 0.5, 0, 0], ["O", "6i", 0.1638, 0.8362, 0.6627]], "relaxed_in": "r²SCAN+U (U = 1 eV on Cr and 2.7 eV on Mo)", "starting_structure": "a calculated one from the Alexandria database", "slab": {"atoms": 90, "thickness_A": 20.3, "surface_cell": {"a": 5.51, "b": 9.54, "gamma": 90.0}}}, "values": {"mean_surface_energy_J_per_m2": null, "ionisation_energy_eV": null, "electron_affinity_eV": null}, "ground_state": {"method": "r²SCAN+U", "program": "dft", "energy_above_hull_meV_per_atom": 0, "magnetic_order": "antiferromagnetic"}, "notes_on_the_results": {"notes": ["Those differ slightly, which adds to the error of any difference between the runs, and can by itself fail a check.", "As cut, the slab has an electric field inside, from a polar cut or from charge that passes between its sides, and it wasn't relaxed. Another termination of this face needn't have one. Such a field tilts a slab's levels, and makes its energy depend on its thickness. So its figures are unreliable, and none is given as a value."], "on_the_method": {"known_error": "None applies, since it gives no value."}}, "run_times": {"this_property": ["The learned potential PET-OMat, first guess at the structure, which DFT may not use (15 atoms): 8 s on 4 vCPUs (AMD EPYC).", "The learned potential PET-OMat, screening and relaxations of candidate slabs, 4 runs (at most 96 atoms): from 62 s (1 face) to 11 min (13 faces) on 16 vCPUs, summing to 21 min.", "r²SCAN+U single point, 25 runs (spin-polarised): from 19 s (45 atoms, 9 k-points, cell with vacuum) to 14 min (90 atoms, 60 k-points, cell with vacuum) on 16 vCPUs, summing to 60 min.", "r²SCAN+U single point, 3 runs (15 atoms, spin-polarised): from 28 s (4×4×4 k-mesh) to 98 s (112 k-points) on 4 vCPUs (Intel Xeon), summing to 3.1 min.", "r²SCAN+U relaxation in a fixed cell, 8 runs (spin-polarised, cell with vacuum): from 50 s (45 atoms, 9 k-points, 7 steps) to 22 min (150 atoms, 8 k-points, 9 steps) on 16 vCPUs, summing to 38 min.", "r²SCAN+U single point with band energies, 4 runs (spin-polarised, cell with vacuum): from 7.9 min (75 atoms, 36 k-points, bands at 26 k-points) to 25 min (150 atoms, 12 k-points, bands at 18 k-points) on 16 vCPUs, summing to 51 min.", "r²SCAN+U single point with band energies (15 atoms, 36 k-points, bands at 1 k-point, spin-polarised): 17 s on 4 vCPUs (Intel Xeon).", "HSE06 single point with band energies (15 atoms, 36 k-points, bands at 2 k-points, spin-polarised): 68 s on 16 vCPUs (Intel Xeon).", "HSE06 single point, 4 runs (spin-polarised, cell with vacuum): from 2.8 min (45 atoms, 9 k-points) to 8.4 min (90 atoms, 3 k-points) on 16 vCPUs, summing to 20 min.", "r²SCAN+U single point, 2 runs (45 atoms, spin-polarised, cell with vacuum): 1.9 min (16 k-points) and 3.4 min (100 k-points) on 16 vCPUs (AMD EPYC).", "Together these used 52 vCPU-hours.", "These runs were for 6 cuts of its faces together."]}}